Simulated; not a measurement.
{"property": "core-level binding energies and their shifts (XPS)", "surface": "fluorinated monoclinic HfO₂(001), with 7.6 bridging F per nm²", "species": "N2H4 (hydrazine), adsorbed whole. 2 of its N are each bonded to 1 Hf of the surface. It donates 2 hydrogen bonds.", "structure_from": "r²SCAN+rVV10 in our DFT code relaxed it, after a search with a learned potential. It's the lowest structure found in which the adsorbate stays whole, and its reactions, which may lead lower, weren't searched for. In that functional it lies at -2.18 eV from the clean slab and the free adsorbate.", "series": ["Core levels after adsorption of N2H4 on monoclinic HfO₂(001), changing how the surface is ended"], "slab": "The slab was cut from the bulk crystal, with 4 trilayers, of which the lowest is held. Water was split on it, at places that were sought with the learned potential PET-MAD and ranked in r²SCAN+rVV10, and each OH was then replaced by F. Its back has the same ending, which is held too. Here its cell has 16 F, 56 O, 32 Hf, 2 N and 4 H in all, on 1.06 nm², which makes 0.95 of the added species per nm². A form in which half of the F have changed places with O is lower by about 0.01 eV for each F. The clean face is metastable, as a rearranged form of a slab of 104 atoms lies about 0.2 eV lower in r²SCAN+rVV10.", "definition": "A binding energy is the energy that takes one electron out of that atom's core shell, with the other electrons relaxed and the nuclei held, as in the main line of an X-ray photoelectron spectrum (XPS). It counts from the clean face's vacuum level, with the substrate's own lines held where they are on the clean face, as spectra are aligned in practice. A measured spectrum counts from the sample's Fermi level, and so lies several eV lower, so it's the distances between the lines here, the substrate's included, that compare with one. A shift is this line less the other, so that a positive one is a higher binding energy. Its initial-state part is the change in the depth of the shell's Kohn–Sham level without a hole, and its final-state part is the rest, which is negative where the hole is better screened. Satellites, multiplets and vibrations are left out.", "method": "Plane-wave PAW DFT in VASP 6.6.1, in r²SCAN, HSE06 and PBEsol, all on that one structure, with a cutoff of 450 eV, real-space projectors, Gaussian smearing of 0.05 eV, the Γ point, and the Coulomb kernel cut off across the vacuum. The PAW files are F, O, Hf_sv_GW, N_GW and H. Each energy is the difference of two self-consistent total energies, with and without the hole (ΔSCF). The hole is spherical and has no spin, and the rest of the core is frozen. The runs have no spin. The electron leaves the slab. Our own classical correction turns the thin slab, with a hole in every cell, into a thick solid with one hole. It treats the hole as a charge in a layered dielectric (after Komsa and Pasquarello, Phys. Rev. Lett. 110, 095505, 2013), whose permittivity is the slab's own answer to a field in r²SCAN. With a hole the bands' fillings are held, with few or no empty bands, so VASP's warnings of too few bands and of their order are expected. The energy is minimised until a step gains under 3 meV, or for at most 16 steps (twice, if those still gain over 30), in PBEsol from the ground state's orbitals, and then in each other functional from the last one's. That aims at the state which grows out of the ground state, though where the hole pulls an empty level down, electrons can drift into it. Charges are Bader's, from critic2, and count the hole's own. They're only a rough guide to a shift, since a hole makes its atom's basin swell, and the border between two atoms of one element moves easily. So a species' gain of Bader electrons overstates what the hole draws from the slab, most of all where its atom is bonded to the surface. A bond here is a distance within about 0.4 Å of the sum of two covalent radii.", "scale": "The calculation gives only differences, so each functional is made to match one measured line of each element, which no shift depends on: N 1s at 405.52 eV in NH3 gas (as given by Jana and Herbert, 2023); Hf 4f7/2 at 14.2 eV from the Fermi level in hafnium (as given by the X-Ray Data Booklet), with HSE06 made to match r²SCAN on HfCl4 gas instead; O 1s at 539.9 eV in H2O gas (as given by Ozaki et al., 2016). ", "known_errors": "Our lab check was on OH, water and small molecules on oxides, half of them on TiO₂. r²SCAN missed 14 measured shifts between two lines of one element in one sample by 0.30 eV on average, or 11% of their mean size (HSE06 by 0.31 eV and PBEsol by 0.29 eV), and by 1.1 at most, and had the right sign in 14 of the 14 of 0.2 eV or more. It missed 4 distances between lines of unlike elements by 0.34 eV on average, or 0.16% (HSE06 by 0.26 eV and PBEsol by 0.53 eV), and by 0.5 at most. That met our own marks. It had no case like this one, with such a species on this sort of substrate, so these values' errors may be larger. A transition metal's own line in a compound is less sure: r²SCAN missed 6 measured shifts of Ti, Cr, Fe and Co between gases by 0.45 eV on average, or 18% (HSE06 by 0.30 eV). The scale of Hf is set in a metallic crystal, and carries over to other materials less well. On such scales r²SCAN's binding energies of gases were off from measurements by -0.1 to +0.1 eV for Sn, -1.2 to -0.3 eV for Ti, -1.1 to -0.3 eV for Cr, +0.3 to +0.4 eV for Fe and +0.2 to +0.9 eV for Co (at most 0.3%), and no other element was tested. A distance between such a line and another element's has that error too, and shifts between like compounds should be surer. On the molecules by which we chose the PAW files, r²SCAN's shifts differed on average from those of all-electron PySCF, whose whole core relaxes, by 0.04 eV for N (1%; 8 molecules; 0.02 eV in the final-state part alone), 0.04 eV for Hf (2%; 3 molecules; 0.25 eV in the final-state part alone) and 0.03 eV for O (2%; 8 molecules; 0.05 eV in the final-state part alone). In tests on a few insulators and semiconductors, a line moved by 0.03 eV on average and 0.16 at most with the holes twice as far apart, at the same coverage (21 holes, in PBEsol); by 0.03 eV on average and 0.10 at most with a thicker slab (9 holes, in PBEsol); by 0.01 eV on average and 0.08 at most with a finer k-mesh (15 holes, in PBEsol); by 0.03 eV on average and 0.13 at most with a cutoff of 600 eV and exact projectors (9 holes, in r²SCAN). Between our thin slabs of one compound, the distance of the substrate's own lines from each other varies by up to about 0.4 eV (0.7 in SrTiO₃). No shift of a surface species from a free molecule was checked against measurements, and such a one also has the error of the face's vacuum level. The lines are for this coverage, and include the field of the species in the other cells. In three PBEsol tests outside metals, a quarter of the coverage moved a line by 0.14 to 0.37 eV, or 14 to 27% of the species' change to the vacuum level. A line also depends on its structure: bonds 0.02 Å shorter moved one molecule's Hf 4f by 0.22 eV.", "substrate": {"about": "Its own lines are of a hole on one atom near the clean slab's middle, which is only 5 Å under its outermost atoms, moved by their initial-state shifts to the mean of that element's atoms there.", "binding_energy_eV": {"Hf 4f7/2": {"r²SCAN": 22.56, "HSE06": 22.59, "PBEsol": 22.15}, "O 1s": {"r²SCAN": 536.44, "HSE06": 536.48, "PBEsol": 536.52}}, "standard_deviation_of_those_atoms'_levels_in_r²SCAN_eV": {"Hf": 0.04, "O": 0.17}, "electronic_permittivity_in_the_slab's_middle_in_r²SCAN": 4.3, "change_of_the_vacuum_level_from_the_clean_face's_in_r²SCAN_eV": -1.22}, "lines": [{"line": "N 1s", "atom": "N1", "which_is": "N in N2H4, bonded to 2 H and N, and to Hf of the surface", "atoms_like_it_with_itself": 2, "bond_lengths_ang": {"H": [1.02, 1.02], "N": [1.44], "surface Hf": [2.46]}, "hydrogen_bonds": ["donated to F, 2.04 Å from the H"], "height_over_the_clean_face's_outermost_heavy_atom_ang": 0.7, "binding_energy_eV": {"r²SCAN": 407.12, "HSE06": 407.21, "PBEsol": 407.07}, "shifts": [{"from": "free N2H4's N bonded to 2 H and N", "eV": {"r²SCAN": 1.16, "HSE06": 1.22, "PBEsol": 1.06}, "initial-state_part_in_r²SCAN_eV": 2.96, "final-state_part_in_r²SCAN_eV": -1.8}], "in_r²SCAN": {"bader_charge_without_and_with_the_hole_e": [-0.82, -0.93], "species'_gain_of_bader_electrons_with_the_hole": 0.21, "range_of_the_like_atoms'_initial-state_shifts_from_this_one_eV": [0.0, 0.1], "correction_for_the_hole's_images_already_included_eV": 3.17}}, {"line": "Hf 4f7/2", "atom": "Hf2", "which_is": "surface Hf bonded to 5 O and 2 F, and to N of the species", "atoms_like_it_with_itself": 1, "bond_lengths_ang": {"O": [1.99, 2.05, 2.23, 2.26, 2.37], "F": [2.16, 2.16], "species N": [2.46]}, "height_over_the_clean_face's_outermost_heavy_atom_ang": -1.3, "binding_energy_eV": {"r²SCAN": 22.97, "HSE06": 23.0, "PBEsol": 22.53}, "shifts": [{"from": "the substrate's own line", "eV": {"r²SCAN": 0.4, "HSE06": 0.41, "PBEsol": 0.38}, "initial-state_part_in_r²SCAN_eV": 0.19, "final-state_part_in_r²SCAN_eV": 0.21}], "in_r²SCAN": {"bader_charge_without_and_with_the_hole_e": [2.68, 2.83], "correction_for_the_hole's_images_already_included_eV": 2.84}}, {"line": "Hf 4f7/2", "atom": "Hf3", "which_is": "surface Hf bonded to 4 O and 2 F, and to N of the species", "atoms_like_it_with_itself": 1, "bond_lengths_ang": {"O": [1.94, 2.04, 2.14, 2.23], "F": [2.09, 2.16], "species N": [2.41]}, "height_over_the_clean_face's_outermost_heavy_atom_ang": -1.0, "binding_energy_eV": {"r²SCAN": 22.68, "HSE06": 22.71, "PBEsol": 22.27}, "shifts": [{"from": "the substrate's own line", "eV": {"r²SCAN": 0.12, "HSE06": 0.12, "PBEsol": 0.12}, "initial-state_part_in_r²SCAN_eV": -0.17, "final-state_part_in_r²SCAN_eV": 0.29}], "in_r²SCAN": {"bader_charge_without_and_with_the_hole_e": [2.64, 2.81], "correction_for_the_hole's_images_already_included_eV": 2.85}}], "agreement_of_the_functionals": {"shifts_whose_sign_they_agree_on": 3, "shifts_whose_sign_they_disagree_on": 0, "their_mean_span": "0.06 eV, or 11% of the shifts' mean size"}, "clean_face's_top_atoms'_binding_energies_in_r²SCAN_eV": ["Hf bonded to 4 O and 2 F, 1.1 Å deep: 22.73", "Hf bonded to 5 O and 2 F, 1.4 Å deep: 22.87"], "structure": {"about": "In Å, with z along the outward normal. The atoms with lines are numbered, and the rest of the species and the slab's nearest atoms follow.", "cell_ang": [[10.179, 0.0, 0.0], [0.0, 10.368, 0.0], [0.0, 0.0, 23.0]], "atoms": ["N1 0.00 0.00 0.00", "Hf2 1.35 0.38 -2.02", "Hf3 -1.61 -2.09 -1.78", "N -0.28 -1.41 0.11", "H 0.62 -1.87 0.04", "H -0.71 -1.62 1.01", "H 0.50 0.34 0.82", "H -0.90 0.48 -0.07", "O -2.90 -0.92 -0.93", "O 2.32 -0.97 -0.93", "O -0.27 -0.76 -2.55", "F -2.47 -8.76 -0.73", "F -2.63 -3.56 -0.69", "O -2.18 -3.61 -3.18", "F 0.12 2.07 -1.48", "F 0.01 -3.48 -1.41", "F 2.51 1.61 -0.67", "O -2.64 -1.07 -3.48", "O 2.89 1.53 -3.16", "O 0.56 1.18 -3.98", "O 2.46 -1.12 -3.49", "F 2.44 -3.56 -0.76", "Hf -3.68 0.41 -2.14", "Hf 3.49 -2.13 -1.91", "Hf -1.63 -7.25 -1.93", "Hf -1.04 0.01 -4.41", "Hf -3.68 -4.77 -2.12", "Hf 3.47 3.05 -1.87", "Hf -3.29 -2.60 -4.82", "Hf 1.78 2.55 -4.83", "O -2.19 -8.80 -3.22", "Hf 4.02 0.03 -4.39"]}, "run_times": ["the ground state of a slab in VASP, in PBEsol and then r²SCAN and then HSE06, with its answer to a field (110 atoms): 2,378 s on 16 vCPUs (AMD EPYC).", "a core hole of a slab in VASP, in PBEsol and then r²SCAN and then HSE06, 3 runs (110 atoms): 1,381 to 2,112 s each on 16 vCPUs (AMD EPYC, Intel Xeon)."]}